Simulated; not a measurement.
{"formula": "Sr4NiO6", "space_group": "R-3c", "property": "electric field gradients and quadrupole couplings", "method": {"name": "r²SCAN+U (U = 2.4 eV on Ni)", "program": "our DFT code", "known_error": "In our tests on 74 crystals, none a known magnet or with a U, 83 quadrupole couplings lay typically 10% from the measured ones, but small ones can be far off, and in four salts with nearly degenerate d orbitals Fe's Mössbauer splittings were mostly 1.6 to 3 times too large."}, "notes": ["The gradients are for atoms at rest. Vzz is the tensor's principal value of largest size. A coupling is the size of eQVzz/h, for the isotope's tabulated quadrupole moment Q (Stone, IAEA, INDC(NDS)-0833, 2021). A site's number counts its element's sites in the structure's order.", "The gradient at Ni is less sure than the known error says. In our repeats of gradients over 0.3 × 10²¹ V/m² that passed our other checks, our DFT code's and VASP's sizes differed by over a quarter at 17 of 48 sites of Ni and 12 of 44 of Ir, against 4% of all others.", "The remaining notes are on the crystal's structure and ground state.", "In a compound of low-spin Fe, Co or Ni without moments, the gap in r²SCAN+U can be too wide as well as too narrow."], "values": {"sites": {"Sr1": {"Vzz_1e21_V_per_m2": -21.8, "asymmetry": 0.0, "isotope": "87Sr", "quadrupole_coupling_size_MHz": 161, "highest_NQR_line_MHz": 26.8}, "Sr2": {"Vzz_1e21_V_per_m2": -11.1, "asymmetry": 0.16, "isotope": "87Sr", "quadrupole_coupling_size_MHz": 82.0, "highest_NQR_line_MHz": 13.6}, "Ni": {"Vzz_1e21_V_per_m2": -0.029, "asymmetry": 0.0, "isotope": "61Ni", "quadrupole_coupling_size_MHz": 0.114, "highest_NQR_line_MHz": 0.057}, "O": {"Vzz_1e21_V_per_m2": 12.9, "asymmetry": 0.15, "Vzz_axis": "towards a neighbouring Ni", "isotope": "17O", "quadrupole_coupling_size_MHz": 8.01, "highest_NQR_line_MHz": 2.39}}}, "structure": {"cell": {"a": 9.574, "c": 11.827}, "sites": [["Sr", "6a", 0, 0, 0.25], ["Sr", "18e", 0.3717, 0, 0.25], ["Ni", "6b", 0, 0, 0], ["O", "36f", 0.0244, 0.1775, 0.4051]], "relaxed_in": "r²SCAN+U (U = 2.4 eV on Ni)", "starting_structure": "a guess, made by putting other elements into another crystal's structure, and relaxing or resizing it with learned potentials"}, "ground_state": {"method": "r²SCAN+U", "program": "our DFT code", "energy_above_hull_meV_per_atom": 18, "magnetic_order": "none"}, "notes_on_the_results": {"notes": ["Among the atoms of O, Vzz lies along 6 different directions.", "By Löwdin's projections, O's p orbital along the axis of Vzz holds 1.45 electrons, and the two across it 1.75 each on average. These counts move charge from anions to cations, so they compare only between sites with like neighbours, and to about 0.03 electron. In our tests such counts followed large changes of a gradient, but not always those of about 10%."]}, "run_times": {"this_property": ["Our DFT code, r²SCAN+U single point with electric field gradients (22 atoms, 128 k-points): 23 s on 4 vCPUs (AMD EPYC).", "Our DFT code, r²SCAN+U single point (22 atoms, 128 k-points): 28 s on 4 vCPUs (AMD EPYC).", "Together these used 3.4 vCPU-minutes."]}}